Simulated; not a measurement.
{"formula": "MnPSe3", "space_group": "C2/m", "property": "refractive index and optical absorption", "method": {"name": "r²SCAN+rVV10 by independent particles, moved to HSE06's gap, without excitons, local fields, phonons or spin–orbit coupling", "program": "dft", "known_error": "We have no test on magnets, and in our tests on 54 other crystals with direct gaps over 1.2 eV, it missed the refractive index measured below the gap by 3% on average."}, "notes": ["In a magnet one shift for all transitions is crude, and those within an ion's own shell, which colour many such crystals, are missing. Local fields would lower the index and the absorption most for light polarised perpendicular to its layers. In our tests on four layered semiconductors, that index less the one within the layers was 0.2 to 0.6 too high, so a large birefringence may be half the real one, and a small one many times too small or of the wrong sign.", "The onsets share the error of HSE06's gap. In our tests on eight chalcogenides of divalent manganese, HSE06 missed the measured gap by 0.3 eV on average, and was about 1 eV too narrow in the one oxide.", "Coordinates of k are in the reciprocal axes of the conventional cell.", "The remaining notes are on the crystal's structure and ground state.", "Without a U, the gap in r²SCAN+rVV10 of a compound with moments on an open d shell can be several times too narrow.", "r²SCAN+rVV10 can choose the wrong magnetic order, or give one to a crystal that really has none."], "values": {"refractive_index_at_long_wavelengths": 2.69, "electronic_permittivity": 7.23, "refractive_index_at_589_nm": 2.95, "refractive_index_at_589_nm_by_polarisation": {"perpendicular to the ab plane": 2.55, "along b": 3.13, "along a": 3.14}, "birefringence_at_long_wavelengths": 0.437, "birefringence_at_589_nm": 0.59, "abbe_number": null, "onset_of_direct_absorption_at_1_per_μm_eV": 2.4, "onset_above_band_gap_eV": 0.14, "onset_of_direct_absorption_at_10_per_μm_eV": 2.9, "direct_absorption_at_589_nm_per_μm": 0, "efficiency_of_an_ideal_solar_cell_0.5_μm_thick_by_direct_absorption_percent": 13.5}, "structure": {"cell": {"a": 6.347, "b": 11.002, "c": 7.074, "beta": 107.01}, "sites": [["Mn", "4g", 0, 0.1673, 0], ["P", "4i", 0.4463, 0, 0.8356], ["Se", "4i", 0.2483, 0, 0.2501], ["Se", "8j", 0.2483, 0.3336, 0.2515]], "relaxed_in": "r²SCAN+rVV10", "starting_structure": "a calculated one from the Open Quantum Materials Database"}, "ground_state": {"method": "r²SCAN+rVV10", "program": "dft", "energy_above_hull_meV_per_atom": 0, "magnetic_order": "antiferromagnetic"}, "notes_on_the_results": {"notes": ["Every transition is moved up by 0.78 eV, which makes the least direct gap 2.35 eV, as in HSE06. The band gap in HSE06 is 2.26 eV, and without phonons nothing is absorbed between the two.", "The transition across r²SCAN+rVV10's least direct gap, at a point near k = (0.28, 0.96, −0.22), is weak: its Kane energy 2|p|²/m is 0.10 eV, as a mean over polarisations. The first transition at that point whose mean Kane energy is 1 eV or more lies 1.80 eV higher.", "The polarisations' onsets lie close together: their spread, from where one reaches 1 per μm to where all do, is 0.05 eV.", "Up to 9 eV, the mean ε₂, smoothed by 0.1 eV, has peaks of 8.8 at 4.1 eV, 9.8 at 5.4 eV and 8.6 at 7.5 eV.", "The mean index rises by 0.3274 from 656 to 486 nm, for an Abbe number of 6.0, which doesn't count, since the crystal absorbs at or near those wavelengths.", "Sunlight (AM1.5G) offers 9.5 mA/cm² above the band gap of 2.26 eV, of which a film 500 nm thick on a mirror, with no reflection at its front, absorbs 7.5 by direct transitions. With only the radiative loss of a perfect absorber with that gap, a film's efficiency would be 13.5%."]}, "run_times": {"this_property": ["HSE06 single point with band energies (10 atoms, 30 k-points, bands at 7 k-points, spin-polarised): 44 s on 16 vCPUs (AMD EPYC).", "r²SCAN+rVV10 single point with independent-particle optics (10 atoms, 180 k-points, 122 bands, k·p interpolation between the k-points, spin-polarised): 76 s on 16 vCPUs (AMD EPYC).", "r²SCAN+rVV10 single point with independent-particle optics (10 atoms, 180 k-points, 1 k-point for the optics, 28 empty bands, spin-polarised): 60 s on 16 vCPUs (AMD EPYC).", "Together these used 48 vCPU-minutes."]}}